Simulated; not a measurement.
{"formula": "Ag2MnHCl6", "space_group": "Pnnm", "property": "magnetic ground state among collinear orders", "method": {"name": "r²SCAN+U (U = 1.7 eV on Mn)", "program": "dft", "known_error": "On oxides and halides with a U in our tests, it told rightly whether a magnet has a net moment or is an antiferromagnet in 158 of 184, missed measured ordered moments by 0.3 μB on average, and gave an order to 10 of 11 that really have none. Its competing phases and elements may have used any of our builds. Put on one zero, their energies agreed within 0.13 meV per atom in nine of ten, but about one magnetic run in fifty ended in another state."}, "notes": ["The moments are spins alone, and a site's is that within a sphere whose radius is about 0.4 of its atom's shortest bond.", "A label such as Cl2 counts that element's sites, in the structure's order.", "In our tests on five chlorides and bromides, the gap in r²SCAN with a U was up to 1.5 eV too narrow."], "caution": "Some of these results are doubtful; see the notes after them.", "structure": {"cell": {"a": 5.789, "b": 6.819, "c": 11.043}, "sites": [["Ag", "4e", 0, 0, 0.1845], ["Mn", "2c", 0, 0.5, 0], ["H", "2d", 0, 0.5, 0.5], ["Cl", "4g", 0.2814, 0.1355, 0], ["Cl", "8h", 0.2194, 0.6493, 0.1494]], "relaxed_in": "r²SCAN+U (U = 1.7 eV on Mn)", "starting_structure": "a calculated one from the Alexandria database"}, "values": {"magnetic_order": "ferromagnetic", "kind_of_order_is_decided_in_this_method": true, "net_moment_μB_per_formula_unit": 4.0, "magnetisation_T": 0.21, "site_moments_μB": {"Ag": -0.07, "Mn": 3.96, "Cl2": -0.05}, "list_of_orders": [{"order": "parallel spins", "energy_meV_per_magnetic_atom": 0}, {"order": "spins opposed in half of the Mn–Mn pairs at 5.79 Å, none at 6.82 Å and 1/4 at 7.11 Å", "energy_meV_per_magnetic_atom": 3.2}, {"order": "spins opposed in none of the Mn–Mn pairs at 5.79 Å, all at 6.82 Å and half at 7.11 Å", "energy_meV_per_magnetic_atom": 4.1}, {"order": "spins opposed in none of the Mn–Mn pairs at 5.79 Å, none at 6.82 Å and half at 7.11 Å", "energy_meV_per_magnetic_atom": 4.1}, {"order": "spins opposed in all of the Mn–Mn pairs at 5.79 Å, none at 6.82 Å and half at 7.11 Å", "energy_meV_per_magnetic_atom": 6.0}]}, "ground_state": {"method": "r²SCAN+U", "program": "dft", "energy_above_hull_meV_per_atom": 69}, "notes_on_the_results": {"notes": ["By their coarse meshes of k-points, the list's energies can be several meV off.", "This is the lowest state found from seven collinear starts. The list's distances and energies, per Mn, are from rougher runs with fewer k-points, on the structure relaxed from parallel spins. With the full k-points, and relaxed only where that promised a gain, the best other state of short period (spins opposed in all of the pairs at 5.79 Å, all at 6.82 Å and half at 7.11 Å) lies 8.4 meV per Mn higher. An order that turns over less often, as with two layers up and two down, or unevenly, as with one spin in four, lies closer to parallel spins, at +3.1 meV per Mn with the full k-points, but isn't counted as the best other state. At least one more order whose period is longer than the shortest in its direction lies closer too, and isn't counted either. The list leaves out further states, from +8.4 up.", "The electrons with a U may settle in several states, and this is the lowest that a search found in this cell."]}}